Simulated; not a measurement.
{"formula": "Ba3Rh2ZrO9", "space_group": "P6_3/mmc", "property": "relaxed structure and formation energy", "method": {"name": "r²SCAN", "program": "dft", "known_error": "On oxides and halides in our tests, it missed measured formation enthalpies by 0.07 eV per atom and volumes by 1% on average. Its competing phases and elements may have used any of our builds. Put on one zero, their energies agreed within 0.13 meV per atom in nine of ten, but about one magnetic run in fifty ended in another state."}, "notes": ["A learned potential took the relaxation's first steps, and DFT finished it. No distortion of lower symmetry was looked for, except any that an order of spins or orbitals brings, so the crystal may be unstable against one.", "The hull is built from a list of measured and predicted phases of these elements, in the same method. Most of those were relaxed by a learned potential and then loosely by DFT, which in a few left the potential's cell as it was.", "In our tests the cohesive energies of 22 transition metals missed by 0.4 eV per atom on average, and a compound carries its elements' errors in proportion.", "The states at the Fermi level are averaged over about 0.1 eV.", "A label such as Ba1 counts that element's sites, in the structure's order.", "The formation energy is relative to bcc Ba, fcc Rh, ω-Zr (lower in r²SCAN than its usual form) and O₂ molecules.", "Our list of phases has no other structure of this formula, so none was compared.", "Without a U, r²SCAN can turn an insulating oxide or halide with moments into a metal.", "The calculation leaves out spin–orbit coupling, which is strong on Rh, and can change or remove the moments, and with them the order and any gap.", "r²SCAN can give a metal moments that are too large, or that the real one lacks, and can choose the wrong order."], "caution": "Some of these results are doubtful; see the notes after them.", "structure": {"cell": {"a": 5.799, "c": 14.375}, "sites": [["Ba", "2b", 0, 0, 0.25], ["Ba", "4f", "1/3", "2/3", 0.0928], ["Rh", "4f", "1/3", "2/3", 0.6606], ["Zr", "2a", 0, 0, 0], ["O", "6h", 0.5131, 0.0262, 0.25], ["O", "12k", 0.1696, 0.3392, 0.5826]], "relaxed_in": "r²SCAN", "before_relaxation": {"source": "a guess, made by putting other elements into another crystal's structure, and relaxing or resizing it with learned potentials", "space_group": "P6_3/mmc", "cell": {"a": 5.8, "c": 14.363}, "sites": [["Ba", "2b", 0, 0, 0.25], ["Ba", "4f", "1/3", "2/3", 0.0937], ["Rh", "4f", "1/3", "2/3", 0.6604], ["Zr", "2a", 0, 0, 0], ["O", "6h", 0.5127, 0.0254, 0.25], ["O", "12k", 0.1693, 0.3386, 0.5828]]}}, "values": {"formation_energy_eV_per_atom": -2.466, "energy_above_hull_meV_per_atom": 0, "cohesive_energy_eV_per_atom": 5.68, "band_gap_eV": 0.0, "states_at_fermi_level_per_eV_per_atom": 0.26, "unenhanced_sommerfeld_coefficient_mJ_per_K2_per_mol_of_atoms": 0.61, "density_g_per_cm3": 6.77, "volume_Å3_per_atom": 13.96, "magnetic_order": "ferromagnetic", "kind_of_order_is_decided_in_this_method": true, "net_moment_μB_per_formula_unit": 2.0, "dimensions_of_bonding": 3, "is_polar": false, "nearest_neighbours_Å": {"Rh–O": 1.99, "Zr–O": 2.08, "Ba–O": 2.89}, "neighbours": {"Ba1": "12 O (6 at 2.90 and 6 at 2.95 Å) [BaO₁₂ anticuboctahedron]", "Ba2": "12 O (3 at 2.89, 6 at 2.90 and 3 at 3.01 Å) [BaO₁₂ cuboctahedron]", "Rh": "6 O (3 at 1.99 and 3 at 2.01 Å) [RhO₆ octahedron, angles 83 to 92°]", "Zr": "6 O at 2.08 Å [ZrO₆ octahedron]", "O1": "2 Rh at 2.01 Å (80° apart) and 4 Ba (2 at 2.89 and 2 at 2.90 Å)", "O2": "1 Rh at 1.99 Å, 1 Zr at 2.08 Å (Rh–O–Zr 179°) and 4 Ba (2 at 2.90, 1 at 2.95 and 1 at 3.01 Å)"}, "shortest_distances_of_other_pairs_Å": {"Rh–Rh": 2.57, "Ba–Rh": 3.49, "Ba–Zr": 3.59}, "lowest_mixture_of_other_formulas": [{"formula": "Ba4Rh3ZrO12", "space_group": "R-3m", "share_of_atoms": 0.889, "formation_energy_eV_per_atom": -2.316, "structure_is_by_analogy": true}, {"formula": "BaZrO3", "space_group": "Pm-3m", "share_of_atoms": 0.111, "formation_energy_eV_per_atom": -3.596, "structure_is_from": "the Materials Project"}], "energy_above_that_mixture_meV_per_atom": -7}, "notes_on_the_results": {"notes": ["Through its 12 O, Ba1 shares faces with 6 Ba, 6 Rh and 2 Zr, and corners with 12 Ba. Through its 12 O, Ba2 shares faces with 7 Ba, 4 Rh and 3 Zr, and corners with 9 Ba and 3 Rh. Through its 6 O, Rh shares faces with 7 Ba and 1 Rh, and corners with 3 Ba and 3 Zr. Through its 6 O, Zr shares faces with 8 Ba, and corners with 6 Rh.", "The relaxed crystal is itself among the listed phases, one built by analogy with a form of Ba₃ZrIr₂O₉.", "The Rh ions lie on a symmetry axis and, by a rough count from the net moment, may have their d level partly filled, and no run started from a Jahn–Teller distortion that alternates from ion to ion. So r²SCAN could have missed a gap that needs such a distortion, or an order of the orbitals or charges.", "Its Fermi level lies about 0.5 eV below a gap of about 1.6 eV, with 4 holes between them for every 30 atoms."]}, "run_times": {"relaxation_and_ground_state": ["The learned potential PET-MAD, first guess at the structure, which DFT may not use (30 atoms): 15 s on 4 vCPUs (AMD EPYC).", "r²SCAN single point, 2 runs (30 atoms): 22 s (108 k-points, light settings) and 34 s (32 k-points, spin-polarised) on 4 vCPUs (AMD EPYC).", "r²SCAN single point, 11 runs (spin-polarised): from 12 s (30 atoms, 108 k-points, light settings) to 53 s (30 atoms, 324 k-points) on 16 vCPUs (AMD EPYC), summing to 6.5 min.", "r²SCAN relaxation, 2 runs (30 atoms, 147 k-points, spin-polarised): 27 s (5 steps) and 36 s (4 steps) on 16 vCPUs (AMD EPYC).", "r²SCAN single point, 4 runs (spin-polarised, light settings): from 29 s (30 atoms, 108 k-points) to 2.7 min (60 atoms, 54 k-points) on 16 vCPUs (AMD EPYC), summing to 5.9 min.", "r²SCAN single point with band energies, 4 runs (30 atoms, 324 k-points, spin-polarised): from 35 s (bands at 13 k-points) to 93 s (bands at 161 k-points) on 16 vCPUs (AMD EPYC), summing to 3.5 min.", "Together these used 4.6 vCPU-hours."]}}